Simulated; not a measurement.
{"formula": "SrWF6", "space_group": "P-1", "property": "magnetic ordering temperature, exchange couplings and magnons", "method": {"name": "r²SCAN+U (U = 3 eV on W) fit to collinear orders' energies, with a classical Monte Carlo", "program": "The DFT code and UppASD 6.0.2", "known_error": "On oxides and fluorides with a U it was mostly too low, and came within a quarter of the measured ordering temperature for 7 of 9 in our first test but only 1 of 11 in a second, where it gave 0.1 to 2 times the measured one, and it was far too high for a ferromagnetic iodide."}, "notes": ["The couplings are from the energies of collinear orders, with the relaxed crystal held. 20 runs were made, in cells of up to 32 atoms. The k-meshes have 24 to 48 points.", "The magnons are from linear spin-wave theory without anisotropy.", "The Curie–Weiss temperature is much rougher than an ordering temperature, and can have the wrong sign where couplings compete.", "A coupling's neighbours are the number of such pairs that an atom of its first site has, on average.", "With the same couplings, quantum spins S would have mean-field and Curie–Weiss temperatures (S + 1)/S times as large as these classical ones.", "With a U the couplings and magnons may still be too strong. Classical spins order too low, which can hide that in the temperature.", "The values leave out spin–orbit coupling.", "The remaining notes are on the crystal's structure and ground state.", "The gap in r²SCAN+U may be too narrow, but a U on Mo or W can also open a gap in a crystal that is really a metal.", "The magnetic orders were compared without spin–orbit coupling, which is strong on W, and can change which is lowest.", "r²SCAN+U can choose the wrong magnetic order, or give one to a crystal that really has none."], "caution": "The crystal's structure or ground state is in some doubt; see the notes after the results.", "values": {"neel_temperature_K": 2.1, "mean_field_temperature_K": 4.8, "curie_weiss_temperature_K": -3.7, "model_keeps_the_order": true, "magnon_bandwidth_meV": 1.4, "fastest_magnon_speed_km_per_s": 0.76, "slowest_magnon_speed_km_per_s": 0.16, "mean_spins_with_what_they_induce_μB": {"W": 2.0}, "chief_couplings": [{"pair": "W–W", "distance_Å": 4.49, "neighbours": 2, "spins": "opposed", "J_meV": -0.55}, {"pair": "W–W", "distance_Å": 5.44, "neighbours": 2, "spins": "parallel", "J_meV": 0.01}, {"pair": "W–W", "distance_Å": 5.62, "neighbours": 2, "spins": "parallel", "J_meV": 0.05}, {"pair": "W–W", "distance_Å": 5.94, "neighbours": 2, "spins": "opposed", "J_meV": 0.03}, {"pair": "W–W", "distance_Å": 6.66, "neighbours": 2, "spins": "parallel", "J_meV": 0.0}, {"pair": "W–W", "distance_Å": 7.47, "neighbours": 2, "spins": "opposed", "J_meV": -0.04}]}, "structure": {"cell": {"a": 4.486, "b": 5.616, "c": 5.442, "alpha": 74.09, "beta": 81.01, "gamma": 71.07}, "sites": [["Sr", "1a", 0, 0, 0], ["W", "1h", 0.5, 0.5, 0.5], ["F", "2i", 0.2078, 0.7583, 0.671], ["F", "2i", 0.182, 0.5472, 0.2699], ["F", "2i", 0.4534, 0.1815, 0.7776]], "relaxed_in": "r²SCAN+U (U = 3 eV on W)", "starting_structure": "a calculated one from the Alexandria database"}, "ground_state": {"method": "r²SCAN+U", "program": "dft", "energy_above_hull_meV_per_atom": 0, "magnetic_order": "antiferromagnetic"}, "notes_on_the_results": {"notes": ["They are fitted to E = −Σ J e·e over pairs of unit vectors, so a positive J favours parallel spins. There are 7 couplings, out to 7.5 Å, which take in those of longer bonds. Of the couplings, 1 is too small to tell from none, and taken as none. The fit misses the energies by 0.01 meV per spin, where those energies span 1.3 meV per spin.", "All of one atom's couplings add up to: W +1.24 meV. In such a sum each counts as positive where it favours this order. In the model, parallel spins lie 1.1 meV per spin above this order, with the structure held.", "In the model this order is stable against every small turn, so no spiral, canting or other order lies lower.", "The remaining notes are on the crystal's structure and ground state.", "The crystal's relaxation moved far from the starting structure."]}, "run_times": {"this_property": ["r²SCAN+U single point, 18 runs (spin-polarised): from 8 s (16 atoms, 40 k-points) to 19 s (32 atoms, 24 k-points) on 16 vCPUs (AMD EPYC), summing to 3.5 min.", "r²SCAN+U single point, 2 runs (16 atoms, 36 k-points, spin-polarised): 18 to 23 s each on 4 vCPUs (AMD EPYC).", "UppASD, classical Heisenberg Monte Carlo temperature scan with the model's ground state and spin waves (2 spins and 12 couplings per cell, supercells of some thousands of spins): 22 s on 16 vCPUs (AMD EPYC).", "Together these used 65 vCPU-minutes."]}}